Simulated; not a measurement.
{"formula": "C6H7BrO4", "space_group": "P-1", "property": "Bader charges", "method": {"name": "r²SCAN+rVV10, with Bader's analysis of the density", "program": "our DFT code", "known_error": "In our tests on over 100 crystals, our DFT code's and VASP's mean charges of an element differed by 0.01 e in the median, and by about 0.3 e at most, in perchlorates, where our DFT code's match a calculation with all the electrons."}, "notes": ["Sites are numbered by element in the order of the structure's list, and are given only where an element's atoms differ by 0.05 e or more.", "A Bader charge is not an oxidation state: in a salt it's usually smaller, and in an alloy it also counts how the atoms share the space.", "Our own script averages the atoms' charges, and gives any maximum of the density on a bond between two like atoms of a non-metal or metalloid to those atoms.", "The remaining notes are on the crystal's structure and ground state.", "In a crystal of molecules, the gap in r²SCAN+rVV10 was typically 35 to 45% narrower than by G₀W₀ in our tests."], "structure": {"cell": {"a": 5.929, "b": 6.199, "c": 11.453, "alpha": 81.48, "beta": 88.43, "gamma": 62.07}, "sites": [["C", "2i", 0.1092, 0.4292, 0.2226], ["C", "2i", 0.142, 0.3112, 0.6803], ["C", "2i", 0.1487, 0.3464, 0.8126], ["C", "2i", 0.1455, 0.1489, 0.9057], ["C", "2i", 0.1576, 0.0742, 0.6546], ["C", "2i", 0.3061, 0.3952, 0.602], ["H", "2i", -0.0076, 0.108, 0.8844], ["H", "2i", 0.0101, 0.0398, 0.699], ["H", "2i", 0.1132, 0.2126, 0.9913], ["H", "2i", 0.1328, 0.0843, 0.5598], ["H", "2i", 0.3276, 0.9807, 0.9107], ["H", "2i", 0.3448, 0.922, 0.6851], ["H", "2i", 0.3778, 0.7154, 0.4716], ["O", "2i", 0.123, 0.4814, 0.3324], ["O", "2i", 0.2292, 0.6134, 0.562], ["O", "2i", 0.2631, 0.2605, 0.1781], ["O", "2i", 0.4725, 0.7849, 0.4165], ["Br", "2i", 0.3995, 0.443, 0.8593]], "relaxed_in": "r²SCAN+rVV10", "starting_structure": "a measured one from the Crystallography Open Database"}, "values": {"mean_charges_e": {"C": 0.63, "H": 0.15, "O": -1.18, "Br": -0.1}, "charges_of_unlike_sites_e": {"C1": 1.68, "C2": 0.4, "C3": -0.01, "C4": -0.02, "C5": -0.01, "C6": 1.72, "H1": 0.04, "H2": 0.05, "H3": 0.08, "H4": 0.07, "H5": 0.08, "H6": 0.09, "H7": 0.66, "O1": -1.04, "O2": -1.24, "O3": -1.23, "O4": -1.22}, "mean_basin_volumes_Å3": {"C": 7.0, "H": 5.6, "O": 16.9, "Br": 35.0}}, "ground_state": {"method": "r²SCAN+rVV10", "program": "our DFT code", "energy_above_hull_meV_per_atom": 231, "magnetic_order": "none"}, "notes_on_the_results": {"notes": ["The remaining notes are on the crystal's structure and ground state.", "Its volume ends 6% smaller than in the measured structure from which it began. The calculation leaves out thermal and zero-point expansion."]}, "run_times": {"this_property": ["Our DFT code, r²SCAN+rVV10 single point with Bader charges (36 atoms, 120 k-points): 23 s on 16 vCPUs (AMD EPYC)."]}}